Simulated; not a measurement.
{"title": "The residual resistivity of Ta2N (anti-CdI2 type) with W on sites of Ta, 12.1 for each 100 of all its sites, which is 18% of its Ta sites", "composition, at.%": {"Ta": 54.5, "N": 33.3, "W": 12.1}, "the perfect crystal": "Ta2N (anti-CdI2 type), P-3m1 (164)", "series": ["The residual resistivity of Ta2N (anti-CdI2 type) with W on sites of Ta", "The residual resistivity of Ta2N (anti-CdI2 type) with defects, about 12 for each 100 of all the crystal's sites", "The residual resistivity of nitrides with W on sites of the other element, about 12 for each 100 of all the crystal's sites"], "method": "The Kubo–Greenwood formula, summed by our own script on the levels and velocities of plane-wave PAW DFT in VASP 6.6.1, in r²SCAN, PBEsol and LDA, all on structures that PBEsol relaxed at 520 eV on 2×2×2 k-points. Each method has one self-consistent run on each cell, on 8 other inequivalent k-points, at 400 eV, with a Gaussian smearing of 0.1 eV and the PBE PAW datasets N, Ta and W. The runs have no spin, and no moments were tried. A periodic cell conducts perfectly by itself, so each one's conductivity, as a mean over directions, was summed with an added scattering rate η of 0.1 to 0.5 eV (a Lorentzian's half width), and fitted to 1/(ρ + aη) + cη. The result is the cells' mean ρ, and the extrapolation is our own. The atoms are at rest, so it leaves out phonons, as well as grain boundaries, surfaces, spin–orbit coupling and localisation beyond the cell.", "structures found by": "Three supercells of different shapes each had 132 Ta and 66 N sites. In each, 24 random Ta atoms were replaced by W. Each cell was shaken and relaxed on the learned potential PET-MAD, which moved only its atoms, and PBEsol then relaxed its atoms and its cell. The disorder is frozen in, and wasn't annealed. We didn't calculate whether the crystal would hold so much, or would hold it in this form, so a real film may instead have other defects, clusters or a second phase.", "our tests": "We compared about 680 of our results with about 3 defects for each 100 sites, in PBEsol, with the dilute limit by another method and program, which they needn't match exactly. In hosts with ample carriers, about 530 defects with no spin gave a median of 0.99 times that limit, with four fifths between 0.78 and 1.22 times, and all between 0.3 and 2.5. Another 70 weak scatterers, whose limit is under 5 µΩ·cm, gave 0.8 to 2.3 times, and 34 that were run with spin 0.2 to 1.9. In semimetals and other hosts with few carriers, 46 gave 0.1 to 3.3 times. That leaves out the cases that we call unresolved and ten whose guests lay in another place, and no larger amount was compared. The functionals share these errors, so their spread is no bound on them.", "lab check": "This method narrowly passed its lab check on crystals. r²SCAN (or PBEsol, for three with moments) was off by a factor of 1.32 on average, where our limit for passing is 1.35, against the measured residual resistivities of 21 crystals with 2 to 26% of vacancies or solutes. It gave 0.6 to 1.3 times the measured value, but 3.5 times for one nitride whose perfect crystal is unstable. It put in the right order all ten pairs that differ only in amount, and whose measured values differ by over 20%. None had interstitials or exchanged atoms, and none was of NiAl, TiN, Ru, Mo, Rh or Ir.", "results": {"r²SCAN": {"the residual resistivity, in µΩ·cm": 27.0, "the same from each cell alone, µΩ·cm": [27.5, 25.3, 28.1], "the same from η of 0.2 to 0.6 eV, µΩ·cm": 29.7, "the same for the perfect crystal, which should give zero, µΩ·cm": 1.1, "states at the Fermi level, per eV and atom": 0.43, "the perfect crystal's states there": 0.37}, "PBEsol": {"the residual resistivity, in µΩ·cm": 25.9, "the same from each cell alone, µΩ·cm": [26.4, 23.9, 27.5], "the same from η of 0.2 to 0.6 eV, µΩ·cm": 29.0, "the same for the perfect crystal, which should give zero, µΩ·cm": 1.0, "states at the Fermi level, per eV and atom": 0.44, "the perfect crystal's states there": 0.37}, "LDA": {"the residual resistivity, in µΩ·cm": 25.7, "the same from each cell alone, µΩ·cm": [26.2, 23.7, 27.3], "the same from η of 0.2 to 0.6 eV, µΩ·cm": 28.8, "the same for the perfect crystal, which should give zero, µΩ·cm": 1.0, "states at the Fermi level, per eV and atom": 0.43, "the perfect crystal's states there": 0.38}}, "the methods' range, as % of their mean": 5, "the resistivity over the number of defects for each 100 of all the sites, µΩ·cm": {"r²SCAN": 2.2, "PBEsol": 2.1, "LDA": 2.1}, "each element's rough share of the states at the Fermi level within the atoms' spheres, in r²SCAN, %": {"Ta": 70, "N": 6, "W": 24}, "the relaxed cells, in PBEsol": {"density, g/cm³": 16.1, "the perfect crystal's density, g/cm³": 15.8, "swelling over the perfect crystal with as many sites, % by volume (unsure by 0.5 points or more)": -1.7, "the largest principal strain of any cell against the perfect crystal, at equal volumes, % (unsure by up to 2 points)": 0.6, "rms move of the atoms from their sites, Å": 0.04, "shortest and typical distance from an atom of the first element to the nearest of the second, Å": {"W–W": [2.72, 2.96], "W–N": [2.11, 2.14], "W–Ta": [2.72, 2.89], "N–N": [2.87, 3.02], "N–Ta": [2.11, 2.14], "Ta–Ta": [2.87, 2.92]}}, "the first cell": {"vectors, Å": [[6.121, -5.291, 9.623], [9.162, 10.573, 0.006], [-7.641, 7.941, 9.62]], "atoms, Å": [["N", 9.14, 10.57, 0.04], ["N", -1.55, 2.61, 4.83], ["N", -1.53, 2.64, 9.64], ["N", -1.51, 2.63, 14.44], ["N", -3.04, 5.29, 9.63], ["N", -3.08, 5.27, 14.44], ["N", -4.58, 7.93, 9.63], ["N", 4.58, -2.63, 9.64], ["N", 3.06, -0.01, 4.82], ["N", 3.07, 0.0, 9.64], ["N", 3.08, -0.03, 14.44], ["N", 1.51, 2.64, 4.84], ["N", 1.55, 2.63, 9.65], ["N", 1.54, 2.65, 14.44], ["N", -0.01, 5.27, 4.83], ["N", 0.01, 5.32, 9.62], ["N", 0.01, 5.28, 14.44], ["N", -1.52, 7.95, 9.62], ["N", -1.51, 7.96, 14.42], ["N", -3.06, 10.59, 9.62], ["N", 7.63, -2.63, 9.64], ["N", 6.13, 0.01, 9.61], ["N", 4.58, 2.64, 4.82], ["N", 4.57, 2.67, 9.62], ["N", 4.58, 2.63, 14.43], ["N", 3.04, 5.28, 4.8], ["N", 3.08, 5.32, 9.62], ["N", 3.04, 5.28, 14.42], ["N", 1.51, 7.95, 4.78], ["N", 1.54, 7.97, 9.6], ["N", 1.54, 7.94, 14.42], ["N", 0.01, 10.6, 9.61], ["N", -1.53, 13.25, 9.63], ["N", 9.18, 0.04, 9.63], ["N", 0.0, 10.58, 14.42], ["N", 7.73, 2.72, 9.58], ["N", 6.11, 5.31, 4.82], ["N", 6.11, 5.31, 9.64], ["N", 6.15, 5.26, 14.42], ["N", 4.6, 7.95, 4.8], ["N", 4.59, 7.95, 9.62], ["N", 4.59, 7.92, 14.44], ["N", 3.03, 10.57, 4.79], ["N", 3.05, 10.58, 9.6], ["N", 3.08, 10.55, 14.41], ["N", 1.53, 13.24, 9.62], ["N", -0.02, 15.88, 9.64], ["N", 10.67, 2.64, 9.62], ["N", 9.14, 5.31, 4.8], ["N", 9.1, 5.25, 9.65], ["N", 7.65, 7.91, 4.83], ["N", 7.63, 7.93, 9.63], ["N", 7.66, 7.9, 14.44], ["N", 6.11, 10.59, 4.83], ["N", 6.11, 10.57, 9.64], ["N", 6.14, 10.58, 14.44], ["N", 4.6, 13.17, 4.8], ["N", 4.57, 13.22, 9.63], ["N", 4.6, 13.22, 14.43], ["N", 3.05, 15.86, 9.63], ["N", 12.24, 5.28, 9.66], ["N", 10.71, 7.9, 4.83], ["N", 10.69, 7.95, 9.64], ["N", 9.14, 10.56, 4.85], ["N", 9.15, 10.57, 9.65], ["N", 9.15, 10.56, 14.44], ["Ta", 0.0, 1.77, 1.24], ["Ta", -1.54, 4.39, 6.05], ["Ta", 0.01, 3.53, 8.41], ["Ta", -1.5, 4.41, 10.86], ["Ta", 0.03, 3.51, 13.2], ["Ta", -1.53, 4.41, 15.66], ["Ta", 0.0, 3.53, 18.03], ["Ta", -3.04, 7.06, 10.85], ["Ta", -1.54, 6.18, 13.23], ["Ta", 6.1, -1.76, 8.38], ["Ta", -4.59, 9.7, 10.86], ["Ta", 4.56, 0.87, 3.59], ["Ta", 4.62, -0.84, 10.87], ["Ta", -0.01, 3.51, 3.59], ["Ta", 3.05, 1.73, 6.05], ["Ta", 4.59, 0.9, 8.4], ["Ta", 3.09, 1.78, 10.89], ["Ta", 3.08, 1.73, 15.64], ["Ta", -1.53, 6.18, 8.38], ["Ta", 1.54, 4.42, 6.06], ["Ta", 3.04, 3.54, 8.4], ["Ta", 3.05, 3.49, 13.2], ["Ta", 1.55, 4.41, 15.68], ["Ta", -3.06, 8.83, 8.38], ["Ta", -0.01, 7.06, 6.03], ["Ta", 1.54, 6.18, 8.38], ["Ta", 0.03, 7.07, 10.84], ["Ta", 1.52, 6.15, 13.17], ["Ta", -0.01, 7.06, 15.66], ["Ta", 1.52, 6.19, 18.03], ["Ta", -1.5, 9.71, 10.85], ["Ta", 0.02, 8.84, 13.18], ["Ta", 6.11, 1.75, 6.05], ["Ta", 7.65, 0.94, 8.41], ["Ta", 4.58, 4.43, 1.23], ["Ta", 6.1, 3.53, 3.59], ["Ta", 7.65, -0.84, 10.85], ["Ta", 3.03, 3.49, 3.58], ["Ta", 1.49, 6.16, 3.58], ["Ta", 4.57, 4.43, 6.05], ["Ta", 6.15, 3.53, 8.43], ["Ta", 4.58, 4.42, 10.85], ["Ta", 6.1, 3.49, 13.17], ["Ta", 0.0, 8.84, 8.38], ["Ta", 4.59, 6.19, 8.35], ["Ta", 3.05, 7.09, 10.85], ["Ta", 4.6, 6.16, 13.23], ["Ta", 3.06, 7.03, 15.66], ["Ta", -1.54, 11.47, 8.37], ["Ta", 1.55, 9.68, 6.03], ["Ta", 3.1, 8.84, 8.36], ["Ta", 3.11, 8.8, 13.16], ["Ta", 1.55, 9.72, 15.65], ["Ta", 3.05, 8.84, 18.0], ["Ta", 0.03, 12.33, 10.85], ["Ta", 1.55, 11.47, 13.2], ["Ta", 6.08, 7.09, 1.25], ["Ta", 7.62, 6.21, 3.56], ["Ta", 9.14, 1.82, 10.86], ["Ta", 4.57, 6.18, 3.58], ["Ta", 7.65, 4.41, 6.03], ["Ta", 3.09, 8.8, 3.57], ["Ta", 6.07, 7.09, 6.05], ["Ta", 7.66, 6.16, 8.4], ["Ta", 6.1, 7.08, 10.86], ["Ta", 7.63, 6.18, 13.18], ["Ta", 6.13, 7.02, 15.65], ["Ta", 1.56, 11.5, 8.37], ["Ta", 6.12, 8.86, 8.38], ["Ta", 4.59, 9.69, 15.65], ["Ta", -0.02, 14.13, 8.39], ["Ta", 4.6, 11.43, 13.19], ["Ta", 12.19, 3.57, 8.4], ["Ta", 1.54, 14.97, 10.86], ["Ta", 3.05, 14.1, 13.21], ["Ta", 7.6, 9.67, 1.29], ["Ta", 9.18, 7.04, 6.07], ["Ta", 9.17, 7.01, 10.85], ["Ta", 4.59, 11.4, 3.56], ["Ta", 9.16, 8.81, 8.4], ["Ta", 7.6, 9.67, 10.89], ["Ta", 9.19, 8.8, 13.24], ["Ta", 7.65, 9.64, 15.67], ["Ta", 3.08, 14.09, 8.37], ["Ta", 6.04, 12.3, 6.09], ["Ta", 7.64, 11.46, 8.4], ["Ta", 6.06, 12.31, 10.85], ["Ta", 7.66, 11.44, 13.2], ["Ta", 6.1, 12.33, 15.68], ["Ta", 7.63, 11.47, 18.03], ["Ta", -3.05, 3.53, 8.38], ["Ta", 4.58, 14.97, 10.86], ["Ta", 6.12, 14.1, 13.18], ["Ta", 12.21, 7.01, 6.08], ["Ta", 13.75, 6.17, 8.41], ["Ta", -6.12, 7.07, 10.88], ["Ta", -4.61, 6.19, 13.21], ["Ta", 12.2, 7.04, 10.86], ["Ta", 7.66, 11.42, 3.6], ["Ta", 1.52, -0.88, 6.02], ["Ta", 3.06, -1.76, 8.39], ["Ta", 10.69, 9.73, 10.9], ["Ta", 3.07, -1.75, 13.21], ["Ta", -0.02, 1.73, 6.07], ["Ta", 1.54, 0.88, 8.4], ["Ta", 0.01, 1.78, 10.87], ["Ta", 0.04, 1.73, 15.66], ["Ta", -4.59, 6.16, 8.39], ["W", 1.5, 0.87, 3.57], ["W", 4.62, -0.9, 6.05], ["W", 4.6, 0.84, 13.18], ["W", 1.54, 4.43, 10.84], ["W", 6.14, 1.81, 10.82], ["W", 4.6, 4.42, 15.65], ["W", 3.04, 7.06, 6.02], ["W", 1.55, 9.73, 10.85], ["W", 9.34, 3.66, 8.28], ["W", 7.59, 4.36, 10.91], ["W", 4.57, 9.69, 6.03], ["W", 4.51, 9.74, 10.85], ["W", 6.11, 8.82, 13.19], ["W", 3.11, 12.27, 6.06], ["W", 4.6, 11.48, 8.37], ["W", 3.04, 12.29, 10.85], ["W", 3.03, 12.31, 15.64], ["W", 9.16, 8.84, 3.62], ["W", 10.64, 4.43, 10.86], ["W", 6.18, 8.83, 3.57], ["W", 10.71, 6.16, 8.42], ["W", 7.56, 9.65, 6.06], ["W", 4.53, 14.93, 6.04], ["W", 1.56, 0.85, 13.24]]}, "run_times": ["relaxations with the learned potential PET-MAD, and not DFT, 4 runs (198 atoms): 35 to 57 s each on 4 vCPUs (AMD EPYC, Intel Xeon).", "PBEsol relaxation, in VASP, 4 runs (198 atoms): 2,072 to 4,141 s each on 32 vCPUs (AMD EPYC).", "r²SCAN single point with optical matrix elements, in VASP, 6 runs (198 atoms): 1,182 to 2,951 s each on 32 vCPUs (AMD EPYC, Intel Xeon).", "PBEsol single point with optical matrix elements, in VASP, 6 runs (198 atoms): 949 to 1,669 s each on 32 vCPUs (AMD EPYC, Intel Xeon).", "LDA single point with optical matrix elements, in VASP, 6 runs (198 atoms): 1,019 to 2,231 s each on 32 vCPUs (AMD EPYC)."]}